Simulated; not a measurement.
{"formula": "EuClF", "space_group": "P4/nmm", "property": "band gap and magnetic moments under pressure", "method": {"name": "r²SCAN, from cells of slightly less and more volume with the shape and atoms relaxed, at 0 K", "program": "dft", "known_error": "In our tests of r²SCAN on nine mostly stiff crystals without moments, the gap's dE/d ln V was on average 1.0 eV from the measured one and its dE/dP 7 meV per GPa, though a soft crystal's error per GPa can be many times that, and those tests say nothing of a magnet's slopes."}, "notes": ["The remaining notes are on the crystal's structure and ground state.", "r²SCAN can make the volume of a compound of divalent Eu 5% too small.", "r²SCAN puts europium's filled 4f states too high, so the real gap may be much wider than r²SCAN's.", "r²SCAN can choose the wrong magnetic order, or give one to a crystal that really has none."], "caution": "The crystal's structure or ground state is in some doubt; see the notes after the results.", "structure": {"origin_choice": 2, "cell": {"a": 4.087, "c": 6.978}, "sites": [["Eu", "2c", 0.25, 0.25, 0.2053], ["Cl", "2c", 0.25, 0.25, 0.6456], ["F", "2a", 0.75, 0.25, 0]], "relaxed_in": "r²SCAN", "starting_structure": "a calculated one from the Materials Project"}, "values": {"gap_slope_with_pressure_meV_per_GPa": -59.0, "gap_slope_with_log_volume_eV": 3.3, "least_direct_gap_slope_with_log_volume_eV": 3.23, "log_moment_slope_with_log_volume": 0.01, "hydrostatic_bulk_modulus_GPa": 55.9}, "ground_state": {"method": "r²SCAN", "program": "dft", "energy_above_hull_meV_per_atom": 0, "band_gap_eV": 1.07, "magnetic_order": "ferromagnetic", "kind_of_order_is_decided_in_this_method": false}, "notes_on_the_results": {"notes": ["With 2% less and more volume (steps of 0.02 in ln V), and the shape and atoms relaxed, in the same magnetic order, the pressure changes by +1.18 and −1.06 GPa, which is a bulk modulus of 55.9 GPa. Each 1% of volume changes a by 0.33% and c by 0.35%.", "The r²SCAN gap changes by −64 meV when squeezed and by +68 meV when stretched, so dE/d ln V is 3.30 eV and dE/dP is −59.0 meV per GPa.", "The least direct gap changes by −63 meV when squeezed and by +67 meV when stretched, so its dE/d ln V is 3.23 eV and its dE/dP is −57.8 meV per GPa.", "The integral of the spin density's size, which is 2.36 μB per atom, changes by −0.01% when squeezed and by +0.01% when stretched, so d ln m/d ln V is 0.01. The net moment doesn't change.", "The remaining notes are on the crystal's structure and ground state.", "The magnetic order is undecided, since the lowest states are too close to rank with confidence.", "The gap depends on the order: in r²SCAN and on the same k-points, another state, with opposed spins and no net moment, has a gap that is 0.15 eV wider."]}, "run_times": {"this_property": ["r²SCAN relaxation in a fixed cell, 5 runs (6 atoms, 384 k-points, spin-polarised): from 9 s (3 steps) to 15 s (4 steps) on 16 vCPUs (AMD EPYC), summing to 56 s.", "r²SCAN single point with band energies, 3 runs (6 atoms, 384 k-points, bands at 43 k-points, spin-polarised): 15 to 17 s each on 4 vCPUs (AMD EPYC), summing to 47 s.", "Together these used 18 vCPU-minutes."]}}